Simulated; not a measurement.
{"formula": "Ca4Mn4O11", "space_group": "P2_1", "property": "altermagnetism and spin splitting", "method": {"name": "r²SCAN+U (U = 1.7 eV on Mn)", "program": "dft", "known_error": "Its classing of a given order agreed with a second analysis for all 137 antiferromagnets in our tests, and r²SCAN overstated the largest splitting by 40% in the one metal that we set against photoemission (Yang et al., arXiv:2405.12575)."}, "notes": ["These values belong to the calculated collinear order, which may well not be the real one, and another order would have others.", "The remaining notes are on the crystal's structure and ground state.", "In our tests on oxides, the gap in r²SCAN with a U missed measured ones by 0.5 eV on average, and was about as often too wide as too narrow.", "r²SCAN+U can choose the wrong magnetic order, or give one to a crystal that really has none."], "caution": "The crystal's structure or ground state is in some doubt; see the notes after the results.", "values": {"is_altermagnet": true, "largest_spin_moment_within_a_sphere_μB": 3.11, "wave_type": "d", "mean_splitting_in_the_top_1_eV_of_filled_states_eV": 0.013, "mean_splitting_in_the_bottom_1_eV_of_empty_states_eV": 0.019, "largest_splitting_in_those_filled_states_eV": 0.069, "is_clearly_below_other_sorts_of_order": false, "best_other_order_less_best_altermagnet_meV_per_magnetic_atom": null}, "structure": {"cell": {"a": 7.435, "b": 5.37, "c": 10.609, "beta": 90.21}, "sites": [["Ca", "2a", 0.0009, 0, 0.382], ["Ca", "2a", 0.0131, 0.4794, 0.115], ["Ca", "2a", 0.4886, 0.391, 0.1223], ["Ca", "2a", 0.4903, 0.9349, 0.3827], ["Mn", "2a", 0.2464, 0.9421, 0.1272], ["Mn", "2a", 0.2467, 0.4564, 0.3695], ["Mn", "2a", 0.2493, 0.4577, 0.8751], ["Mn", "2a", 0.2494, 0.9471, 0.6211], ["O", "2a", 0.0039, 0.938, 0.6654], ["O", "2a", 0.0048, 0.4226, 0.8338], ["O", "2a", 0.2112, 0.7449, 0.9867], ["O", "2a", 0.2144, 0.7333, 0.4702], ["O", "2a", 0.2179, 0.2235, 0.0136], ["O", "2a", 0.2187, 0.2476, 0.5235], ["O", "2a", 0.2832, 0.1606, 0.2687], ["O", "2a", 0.2832, 0.6497, 0.2244], ["O", "2a", 0.293, 0.6714, 0.7342], ["O", "2a", 0.4996, 0.9857, 0.6017], ["O", "2a", 0.5004, 0.4376, 0.9029]], "relaxed_in": "r²SCAN+U (U = 1.7 eV on Mn)", "starting_structure": "a calculated one from the Materials Project"}, "ground_state": {"method": "r²SCAN+U", "program": "dft", "energy_above_hull_meV_per_atom": 52, "magnetic_order": "antiferromagnetic"}, "notes_on_the_results": {"notes": ["In the calculated order, spins are opposed in all of the Mn1–Mn2 pairs at 3.66 Å and in all of the Mn1–Mn3 pairs at 3.69 Å. An element's sites are numbered as they come in the structure. The real crystal's pattern can be another.", "It is an altermagnet, of d-wave type. No translation or inversion takes one spin's atoms to the other's, but a twofold screw rotation does. So the two spins' bands are split, with a sign that changes across two surfaces through Γ. Of the orders that were searched, the best that isn't an altermagnet came out no higher than it. That compares the best order of each sort on the structure and k-points of the search's rougher runs, and so leaves out what each gains by relaxing. An order that alternates from cell to cell is no altermagnet. For each of the 7 distinct ways to double the cell, the one that is most like this order was also run, with no atom moved from this order's own relaxed structure. The lowest of those, which alternates across the (001) planes, lies 15 meV per Mn higher.", "The splittings leave out spin–orbit coupling, and are between each band and the same band of the other spin at its k-point. A mean splitting is over a mesh of 251 k-points that is skewed to keep off the planes where symmetry allows no splitting. The largest splitting found in the top 1 eV of the filled states is 0.069 eV, between −1.05 and −0.98 eV from the valence top, at a point near k = (0.38, 0.24, 0.27). Bands are paired in order of energy, which understates a splitting where they cross. Here k is in the reciprocal axes of the conventional cell.", "The remaining notes are on the crystal's structure and ground state.", "In rougher runs, whose k-points may differ, another magnetic order lies only 1.0 meV per Mn below the one that is given, and has a gap in r²SCAN+U that is about 0.7 eV narrower."]}, "run_times": {"this_property": ["r²SCAN+U single point with band energies (38 atoms, 96 k-points, bands at 125 k-points, spin-polarised): 5.8 min on 16 vCPUs (Intel Xeon).", "r²SCAN+U single point, 8 runs (spin-polarised): from 41 s (38 atoms, 64 k-points) to 3.6 min (76 atoms, 32 k-points) on 16 vCPUs, summing to 14 min.", "Together these used 5.3 vCPU-hours."]}}